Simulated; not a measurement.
{"material": "amorphous Ga₀.₈Al₀.₂O₁.₀₉N₀.₂₇ on 4H-SiC", "family": "amorphous insulators on GaN and silicon carbide", "design": {"channel": "4H-SiC", "host": "Ga", "guest": "Al", "share": 0.2, "nitrogen": 0.2}, "what": "one periodic stack of amorphous Ga₀.₈Al₀.₂O₁.₀₉N₀.₂₇ and 4H-SiC(0001), with two interfaces", "formula": "Al10Ga40C120H24N16O63Si120", "method": "Quenched from the melt with the learned potential PET-MAD, and partly relaxed in r²SCAN with the channel's inner planes held. The barriers use this stack's line-up, HSE06 edges for the channel, and dielectric-dependent PBE0 edges for the vibrating glass. The channel is two mirrored halves, whose backs are capped with hydrogen and face each other across a gap.", "check_against_measurements": {"summary": "Barriers for holes were compared with 18 photoemission values from three groups, mostly of simple oxides on GaN. A change of insulator within one group's values was 0.63 eV off, against 1.03 eV for predicting no change, but among the metal oxides alone it was hardly better than predicting no change. Barriers for electrons failed the same check (1.6 eV off, no better than no change), and oxynitrides, the interface's own dipole and the other properties are unchecked.", "properties": {"barrier for holes": {"bar": "missed, with an error in a change of 0.63 eV, where 0.5 was allowed and predicting no change gives 1.03", "least_change_taken_as_resolved": "0.65 eV"}}, "failed": {"barrier for electrons": "an error in a change of 1.63 eV, against a bar of 0.50 and 1.60 for predicting no change"}}, "known_limit": "Against 12 measured cases on GaN and SiC, ten of this method's conduction edges were within about 0.8 eV, as often high as low. MgO's was about 3 eV too low, and that of an oxide of Al and Ti 1.5 eV too high. So a change in the barrier for electrons between insulators was no better than predicting none.", "caveats": ["By our own rule, a cell is partly crystallised if its cations' strongest Bragg peak is over half a perfect crystal's. Glassy ones have 0.15 to 0.4 of it, and some lie between.", "The hybrid's gaps of these glasses can miss those of real films by about 2 eV either way. Silica's is 9.9 eV against a measured 8.9 (Afanas'ev and Stesmans, 2000), and MgO's barriers on GaN are 2.3 eV for holes and 0.1 for electrons, against a measured 1.2 and 2.8 (Supardan and colleagues, 2019)."], "quench_ps": 14.1, "partly_crystallised": false, "strongest_bragg_peak_of_the_cations": 0.244, "barriers_ev": {"electrons": -0.718, "holes": 1.781}, "r2scan_gap_at_one_k_point_ev": 1.844, "largest_force_left_ev_angstrom": 0.131, "structure_from_learned_potential": {"lattice_angstrom": [[9.228, 5.328, 0.0], [-9.228, 5.328, 0.0], [0.0, 0.0, 45.123]], "sites_fractional": [["Si", 0.0011, 0.5053, 0.608], ["Si", 0.17, 0.8393, 0.6084], ["Si", 0.0002, 0.0028, 0.6068], ["Si", 0.1714, 0.3391, 0.6084], ["Si", 0.3355, 0.6728, 0.6086], ["Si", 0.3361, 0.1691, 0.6079], ["Si", 0.4998, 0.5038, 0.6077], ["Si", 0.6683, 0.8408, 0.6074], ["Si", 0.5004, 0.0053, 0.6084], ["Si", 0.6692, 0.3397, 0.607], ["Si", 0.8359, 0.6709, 0.6076], ["Si", 0.8335, 0.1698, 0.608], ["C", 0.1676, 0.6705, 0.5939], ["C", 0.335, 0.0044, 0.5933], ["C", 0.1691, 0.1705, 0.5943], ["C", 0.3348, 0.5049, 0.5936], ["C", 0.5014, 0.8385, 0.5935], ["C", 0.5012, 0.3371, 0.5938], ["C", 0.668, 0.6712, 0.5944], ["C", 0.8352, 0.005, 0.5932], ["C", 0.6686, 0.1719, 0.5938], ["C", 0.8349, 0.504, 0.5933], ["C", 0.0016, 0.8369, 0.5935], ["C", 0.0019, 0.3369, 0.5949], ["Si", 0.167, 0.6674, 0.5521], ["Si", 0.3335, 0.0005, 0.5518], ["Si", 0.1673, 0.1673, 0.5519], ["Si", 0.3335, 0.501, 0.5519], ["Si", 0.4998, 0.834, 0.5519], ["Si", 0.4999, 0.3336, 0.5517], ["Si", 0.6667, 0.6675, 0.552], ["Si", 0.8334, 0.0008, 0.5515], ["Si", 0.6668, 0.1673, 0.5519], ["Si", 0.8338, 0.5007, 0.5516], ["Si", 0.0004, 0.8337, 0.5517], ["Si", 0.0004, 0.334, 0.5522], ["C", 0.1667, 0.5, 0.5377], ["C", 0.3333, 0.8333, 0.5377], ["C", 0.1667, 1.0, 0.5377], ["C", 0.3333, 0.3333, 0.5377], ["C", 0.5, 0.6667, 0.5377], ["C", 0.5, 0.1667, 0.5377], ["C", 0.6667, 0.5, 0.5377], ["C", 0.8333, 0.8333, 0.5377], ["C", 0.6667, 1.0, 0.5377], ["C", 0.8333, 0.3333, 0.5377], ["C", 0.0, 0.6667, 0.5377], ["C", 0.0, 0.1667, 0.5377], ["Si", 0.1667, 0.5, 0.4957], ["Si", 0.3333, 0.8333, 0.4957], ["Si", 0.1667, 1.0, 0.4957], ["Si", 0.3333, 0.3333, 0.4957], ["Si", 0.5, 0.6667, 0.4957], ["Si", 0.5, 0.1667, 0.4957], ["Si", 0.6667, 0.5, 0.4957], ["Si", 0.8333, 0.8333, 0.4957], ["Si", 0.6667, 1.0, 0.4957], ["Si", 0.8333, 0.3333, 0.4957], ["Si", 0.0, 0.6667, 0.4957], ["Si", 0.0, 0.1667, 0.4957], ["C", 0.1667, 0.6667, 0.4817], ["C", 0.3333, 0.0, 0.4817], ["C", 0.1667, 0.1667, 0.4817], ["C", 0.3333, 0.5, 0.4817], ["C", 0.5, 0.8333, 0.4817], ["C", 0.5, 0.3333, 0.4817], ["C", 0.6667, 0.6667, 0.4817], ["C", 0.8333, 0.0, 0.4817], ["C", 0.6667, 0.1667, 0.4817], ["C", 0.8333, 0.5, 0.4817], ["C", 0.0, 0.8333, 0.4817], ["C", 0.0, 0.3333, 0.4817], ["Si", 0.1667, 0.6667, 0.4399], ["Si", 0.3333, 0.0, 0.4399], ["Si", 0.1667, 0.1667, 0.4399], ["Si", 0.3333, 0.5, 0.4399], ["Si", 0.5, 0.8333, 0.4399], ["Si", 0.5, 0.3333, 0.4399], ["Si", 0.6667, 0.6667, 0.4399], ["Si", 0.8333, 0.0, 0.4399], ["Si", 0.6667, 0.1667, 0.4399], ["Si", 0.8333, 0.5, 0.4399], ["Si", 0.0, 0.8333, 0.4399], ["Si", 0.0, 0.3333, 0.4399], ["C", 1.0, 0.5, 0.4261], ["C", 0.1667, 0.8333, 0.4261], ["C", 0.0, 0.0, 0.4261], ["C", 0.1667, 0.3333, 0.4261], ["C", 0.3333, 0.6667, 0.4261], ["C", 0.3333, 0.1667, 0.4261], ["C", 0.5, 0.5, 0.4261], ["C", 0.6667, 0.8333, 0.4261], ["C", 0.5, 1.0, 0.4261], ["C", 0.6667, 0.3333, 0.4261], ["C", 0.8333, 0.6667, 0.4261], ["C", 0.8333, 0.1667, 0.4261], ["Si", 1.0, 0.5, 0.3841], ["Si", 0.1667, 0.8333, 0.3841], ["Si", 0.0, 0.0, 0.3841], ["Si", 0.1667, 0.3333, 0.3841], ["Si", 0.3333, 0.6667, 0.3841], ["Si", 0.3333, 0.1667, 0.3841], ["Si", 0.5, 0.5, 0.3841], ["Si", 0.6667, 0.8333, 0.3841], ["Si", 0.5, 1.0, 0.3841], ["Si", 0.6667, 0.3333, 0.3841], ["Si", 0.8333, 0.6667, 0.3841], ["Si", 0.8333, 0.1667, 0.3841], ["C", 0.1667, 0.6667, 0.3701], ["C", 0.3333, 0.0, 0.3701], ["C", 0.1667, 0.1667, 0.3701], ["C", 0.3333, 0.5, 0.3701], ["C", 0.5, 0.8333, 0.3701], ["C", 0.5, 0.3333, 0.3701], ["C", 0.6667, 0.6667, 0.3701], ["C", 0.8333, 0.0, 0.3701], ["C", 0.6667, 0.1667, 0.3701], ["C", 0.8333, 0.5, 0.3701], ["C", 0.0, 0.8333, 0.3701], ["C", 0.0, 0.3333, 0.3701], ["H", 0.1667, 0.6667, 0.3464], ["H", 0.3333, 0.0, 0.3464], ["H", 0.1667, 0.1667, 0.3464], ["H", 0.3333, 0.5, 0.3464], ["H", 0.5, 0.8333, 0.3464], ["H", 0.5, 0.3333, 0.3464], ["H", 0.6667, 0.6667, 0.3464], ["H", 0.8333, 0.0, 0.3464], ["H", 0.6667, 0.1667, 0.3464], ["H", 0.8333, 0.5, 0.3464], ["H", 0.0, 0.8333, 0.3464], ["H", 0.0, 0.3333, 0.3464], ["Si", 0.9992, 0.5015, 0.0029], ["Si", 0.1644, 0.8301, 0.0004], ["Si", 0.9972, 0.0016, 0.9985], ["Si", 0.1638, 0.3347, 1.0], ["Si", 0.3353, 0.6639, 0.9977], ["Si", 0.3309, 0.1653, 0.9998], ["Si", 0.5009, 0.4982, 0.0018], ["Si", 0.6661, 0.8375, 0.9986], ["Si", 0.4964, 0.9979, 0.999], ["Si", 0.6665, 0.3375, 0.0015], ["Si", 0.8357, 0.6667, 0.9995], ["Si", 0.8281, 0.1682, 0.9989], ["C", 0.1695, 0.667, 0.014], ["C", 0.3311, 0.9982, 0.0136], ["C", 0.1647, 0.1678, 0.013], ["C", 0.3324, 0.4984, 0.0139], ["C", 0.4983, 0.8329, 0.0132], ["C", 0.4979, 0.3315, 0.0148], ["C", 0.668, 0.6694, 0.0126], ["C", 0.8316, 0.0026, 0.0131], ["C", 0.6629, 0.1662, 0.0133], ["C", 0.8326, 0.5015, 0.0155], ["C", 0.0, 0.8355, 0.0134], ["C", 0.9966, 0.3313, 0.0138], ["Si", 0.1681, 0.6674, 0.0558], ["Si", 0.3331, 0.9995, 0.0556], ["Si", 0.1662, 0.1668, 0.0553], ["Si", 0.3329, 0.4999, 0.0557], ["Si", 0.4995, 0.8332, 0.0552], ["Si", 0.4993, 0.3327, 0.0562], ["Si", 0.6673, 0.6678, 0.0553], ["Si", 0.8329, 0.0005, 0.0552], ["Si", 0.666, 0.166, 0.0556], ["Si", 0.8331, 0.5005, 0.0565], ["Si", 0.0, 0.8339, 0.0554], ["Si", 0.9992, 0.3322, 0.0559], ["C", 0.1667, 0.5, 0.0696], ["C", 0.3333, 0.8333, 0.0696], ["C", 0.1667, 1.0, 0.0696], ["C", 0.3333, 0.3333, 0.0696], ["C", 0.5, 0.6667, 0.0696], ["C", 0.5, 0.1667, 0.0696], ["C", 0.6667, 0.5, 0.0696], ["C", 0.8333, 0.8333, 0.0696], ["C", 0.6667, 1.0, 0.0696], ["C", 0.8333, 0.3333, 0.0696], ["C", 0.0, 0.6667, 0.0696], ["C", 0.0, 0.1667, 0.0696], ["Si", 0.1667, 0.5, 0.1116], ["Si", 0.3333, 0.8333, 0.1116], ["Si", 0.1667, 1.0, 0.1116], ["Si", 0.3333, 0.3333, 0.1116], ["Si", 0.5, 0.6667, 0.1116], ["Si", 0.5, 0.1667, 0.1116], ["Si", 0.6667, 0.5, 0.1116], ["Si", 0.8333, 0.8333, 0.1116], ["Si", 0.6667, 1.0, 0.1116], ["Si", 0.8333, 0.3333, 0.1116], ["Si", 0.0, 0.6667, 0.1116], ["Si", 0.0, 0.1667, 0.1116], ["C", 0.1667, 0.6667, 0.1256], ["C", 0.3333, 0.0, 0.1256], ["C", 0.1667, 0.1667, 0.1256], ["C", 0.3333, 0.5, 0.1256], ["C", 0.5, 0.8333, 0.1256], ["C", 0.5, 0.3333, 0.1256], ["C", 0.6667, 0.6667, 0.1256], ["C", 0.8333, 0.0, 0.1256], ["C", 0.6667, 0.1667, 0.1256], ["C", 0.8333, 0.5, 0.1256], ["C", 0.0, 0.8333, 0.1256], ["C", 0.0, 0.3333, 0.1256], ["Si", 0.1667, 0.6667, 0.1674], ["Si", 0.3333, 0.0, 0.1674], ["Si", 0.1667, 0.1667, 0.1674], ["Si", 0.3333, 0.5, 0.1674], ["Si", 0.5, 0.8333, 0.1674], ["Si", 0.5, 0.3333, 0.1674], ["Si", 0.6667, 0.6667, 0.1674], ["Si", 0.8333, 0.0, 0.1674], ["Si", 0.6667, 0.1667, 0.1674], ["Si", 0.8333, 0.5, 0.1674], ["Si", 0.0, 0.8333, 0.1674], ["Si", 0.0, 0.3333, 0.1674], ["C", 1.0, 0.5, 0.1812], ["C", 0.1667, 0.8333, 0.1812], ["C", 0.0, 0.0, 0.1812], ["C", 0.1667, 0.3333, 0.1812], ["C", 0.3333, 0.6667, 0.1812], ["C", 0.3333, 0.1667, 0.1812], ["C", 0.5, 0.5, 0.1812], ["C", 0.6667, 0.8333, 0.1812], ["C", 0.5, 1.0, 0.1812], ["C", 0.6667, 0.3333, 0.1812], ["C", 0.8333, 0.6667, 0.1812], ["C", 0.8333, 0.1667, 0.1812], ["Si", 1.0, 0.5, 0.2232], ["Si", 0.1667, 0.8333, 0.2232], ["Si", 0.0, 0.0, 0.2232], ["Si", 0.1667, 0.3333, 0.2232], ["Si", 0.3333, 0.6667, 0.2232], ["Si", 0.3333, 0.1667, 0.2232], ["Si", 0.5, 0.5, 0.2232], ["Si", 0.6667, 0.8333, 0.2232], ["Si", 0.5, 1.0, 0.2232], ["Si", 0.6667, 0.3333, 0.2232], ["Si", 0.8333, 0.6667, 0.2232], ["Si", 0.8333, 0.1667, 0.2232], ["C", 0.1667, 0.6667, 0.2372], ["C", 0.3333, 0.0, 0.2372], ["C", 0.1667, 0.1667, 0.2372], ["C", 0.3333, 0.5, 0.2372], ["C", 0.5, 0.8333, 0.2372], ["C", 0.5, 0.3333, 0.2372], ["C", 0.6667, 0.6667, 0.2372], ["C", 0.8333, 0.0, 0.2372], ["C", 0.6667, 0.1667, 0.2372], ["C", 0.8333, 0.5, 0.2372], ["C", 0.0, 0.8333, 0.2372], ["C", 0.0, 0.3333, 0.2372], ["H", 0.1667, 0.6667, 0.2609], ["H", 0.3333, 0.0, 0.2609], ["H", 0.1667, 0.1667, 0.2609], ["H", 0.3333, 0.5, 0.2609], ["H", 0.5, 0.8333, 0.2609], ["H", 0.5, 0.3333, 0.2609], ["H", 0.6667, 0.6667, 0.2609], ["H", 0.8333, 0.0, 0.2609], ["H", 0.6667, 0.1667, 0.2609], ["H", 0.8333, 0.5, 0.2609], ["H", 0.0, 0.8333, 0.2609], ["H", 0.0, 0.3333, 0.2609], ["Ga", 0.8445, 0.5229, 0.6709], ["O", 0.6519, 0.9926, 0.6909], ["Ga", 0.8681, 0.0353, 0.9389], ["O", 0.5079, 0.6857, 0.6887], ["Ga", 0.6583, 0.3294, 0.7238], ["N", 0.9491, 0.304, 0.7844], ["O", 0.1861, 0.2773, 0.8648], ["O", 0.5031, 0.8182, 0.9049], ["O", 0.4048, 0.2347, 0.8643], ["O", 0.7031, 0.5603, 0.9088], ["O", 0.0404, 0.813, 0.8114], ["O", 0.9924, 0.0006, 0.6434], ["Al", 0.6798, 0.9542, 0.8819], ["O", 0.309, 0.986, 0.9048], ["O", 0.5339, 0.2078, 0.692], ["Ga", 0.8176, 0.7437, 0.8979], ["Ga", 0.2232, 0.8048, 0.8162], ["Al", 0.3728, 0.3877, 0.8777], ["O", 0.851, 0.8564, 0.6909], ["Ga", 0.5787, 0.4256, 0.9338], ["N", 0.1753, 0.8485, 0.6464], ["O", 0.8533, 0.0432, 0.8564], ["O", 0.9799, 0.2137, 0.9132], ["O", 0.3345, 0.5087, 0.7494], ["O", 0.8684, 0.5146, 0.8104], ["Al", 0.4988, 0.8252, 0.9441], ["O", 0.6738, 0.3493, 0.6442], ["Ga", 0.9895, 0.6538, 0.9417], ["O", 0.1684, 0.0264, 0.6903], ["O", 0.6663, 0.3442, 0.9652], ["O", 0.4252, 0.7877, 0.7437], ["N", 0.3172, 0.9722, 0.7927], ["Ga", 0.9911, 0.2176, 0.8727], ["Al", 0.9087, 0.666, 0.8328], ["O", 0.1633, 0.8231, 0.9631], ["O", 0.1583, 0.6128, 0.8069], ["Ga", 0.1125, 0.2639, 0.7841], ["N", 0.0228, 0.8943, 0.7496], ["O", 0.0017, 0.5064, 0.967], ["N", 0.6755, 0.703, 0.7446], ["Ga", 0.9767, 0.5013, 0.7765], ["O", 0.5111, 0.331, 0.7489], ["O", 0.2589, 0.4053, 0.8092], ["O", 0.3418, 0.1695, 0.6453], ["Ga", 0.5128, 0.958, 0.7212], ["O", 0.0053, 0.7852, 0.9116], ["O", 0.3557, 0.8903, 0.696], ["Ga", 0.5061, 0.6785, 0.7594], ["O", 0.8237, 0.3386, 0.6921], ["O", 0.0959, 0.9803, 0.8612], ["N", 0.0024, 0.1658, 0.6929], ["Ga", 0.9262, 0.9328, 0.8377], ["O", 0.1648, 0.3564, 0.9626], ["Al", 0.4547, 0.5284, 0.8169], ["O", 0.666, 0.8588, 0.9621], ["O", 0.9893, 0.0065, 0.9626], ["Ga", 0.3599, 0.3549, 0.7336], ["O", 0.1864, 0.3447, 0.6448], ["Ga", 0.6764, 0.6894, 0.703], ["Ga", 0.1477, 0.9728, 0.7831], ["Ga", 0.7864, 0.1353, 0.766], ["O", 0.6392, 0.0965, 0.8889], ["O", 0.5556, 0.2513, 0.9181], ["Ga", 0.2282, 0.1511, 0.8438], ["O", 0.5736, 0.8522, 0.8506], ["Ga", 0.9919, 0.3536, 0.9417], ["Ga", 0.823, 0.3156, 0.8213], ["O", 0.4927, 0.4824, 0.9652], ["Ga", 0.5152, 0.0785, 0.79], ["O", 0.8247, 0.7447, 0.8552], ["O", 0.4894, 0.4942, 0.6441], ["N", 0.4984, 0.0094, 0.6464], ["O", 0.8452, 0.6714, 0.6439], ["Ga", 0.8297, 0.8496, 0.7636], ["O", 0.6718, 0.8619, 0.6437], ["Ga", 0.5082, 0.3588, 0.6712], ["Ga", 0.0089, 0.8459, 0.6682], ["Ga", 0.165, 0.4794, 0.832], ["O", 0.7887, 0.9053, 0.9067], ["O", 0.303, 0.8582, 0.8554], ["O", 0.6783, 0.5049, 0.6939], ["Ga", 0.6636, 0.1696, 0.6669], ["O", 0.8248, 0.1635, 0.645], ["Ga", 0.3151, 0.9956, 0.9454], ["Al", 0.5106, 0.8401, 0.6647], ["O", 0.4522, 0.5357, 0.8549], ["Al", 0.6315, 0.8591, 0.814], ["O", 0.8005, 0.8705, 0.8048], ["O", 0.3279, 0.1549, 0.9638], ["Al", 0.3316, 0.0037, 0.6681], ["N", 0.1827, 0.5264, 0.6936], ["O", 0.6407, 0.9985, 0.7923], ["O", 0.2296, 0.5738, 0.8697], ["Ga", 0.6466, 0.1786, 0.9434], ["O", 0.8788, 0.0406, 0.7519], ["N", 0.4902, 0.9931, 0.959], ["Ga", 0.0354, 0.0602, 0.7247], ["O", 0.9965, 0.5119, 0.6447], ["O", 0.1827, 0.2093, 0.7514], ["Al", 0.3421, 0.485, 0.947], ["Ga", 0.8373, 0.0089, 0.6703], ["O", 0.5907, 0.5133, 0.8017], ["O", 0.8453, 0.6578, 0.9639], ["Ga", 0.4839, 0.1315, 0.8854], ["Ga", 0.1838, 0.1996, 0.6726], ["O", 0.0229, 0.6698, 0.8615], ["Ga", 0.1671, 0.6741, 0.6672], ["N", 0.0056, 0.686, 0.6914], ["N", 0.6361, 0.2511, 0.8081], ["N", 0.823, 0.1795, 0.959], ["Ga", 0.0072, 0.3465, 0.6912], ["O", 0.1069, 0.64, 0.7501], ["O", 0.7955, 0.4454, 0.7541], ["N", 0.3406, 0.6774, 0.6466], ["O", 0.9919, 0.5, 0.9163], ["N", 0.3501, 0.3608, 0.6921], ["Ga", 0.6456, 0.4024, 0.7835], ["Ga", 0.1472, 0.8576, 0.8808], ["Ga", 0.3935, 0.7542, 0.8705], ["Ga", 0.033, 0.7423, 0.7297], ["O", 0.4876, 0.6958, 0.8005], ["O", 0.1093, 0.1032, 0.8087], ["N", 0.97, 0.3605, 0.8506], ["Ga", 0.2559, 0.6181, 0.7301], ["Al", 0.3502, 0.5251, 0.6704], ["O", 0.3894, 0.4203, 0.9155], ["Ga", 0.0298, 0.5185, 0.8774], ["O", 0.6222, 0.1264, 0.7451], ["N", 0.3552, 0.6561, 0.9598]]}, "structure_after_r2scan": {"lattice_angstrom": [[9.228, 5.328, 0.0], [-9.228, 5.328, 0.0], [0.0, 0.0, 45.123]], "sites_fractional": [["Si", 0.0007, 0.5025, 0.6075], ["Si", 0.1691, 0.8364, 0.6083], ["Si", 1.0, 0.0008, 0.6068], ["Si", 0.1708, 0.3361, 0.6081], ["Si", 0.3348, 0.6692, 0.6083], ["Si", 0.3358, 0.1661, 0.6075], ["Si", 0.4991, 0.5006, 0.6074], ["Si", 0.6686, 0.8378, 0.6069], ["Si", 0.5005, 0.0019, 0.6079], ["Si", 0.6691, 0.3372, 0.6066], ["Si", 0.8356, 0.6686, 0.6073], ["Si", 0.8332, 0.1673, 0.6078], ["C", 0.1675, 0.6684, 0.5939], ["C", 0.3345, 0.0015, 0.5932], ["C", 0.1689, 0.168, 0.5942], ["C", 0.3343, 0.5022, 0.5934], ["C", 0.5012, 0.8354, 0.5933], ["C", 0.5008, 0.3344, 0.5937], ["C", 0.6676, 0.6685, 0.5944], ["C", 0.8352, 0.0029, 0.5932], ["C", 0.6684, 0.1694, 0.5937], ["C", 0.8347, 0.5019, 0.5931], ["C", 0.0014, 0.8352, 0.5935], ["C", 0.0016, 0.3345, 0.5948], ["Si", 0.1669, 0.667, 0.552], ["Si", 0.3334, 0.0, 0.5517], ["Si", 0.1672, 0.1668, 0.5519], ["Si", 0.3334, 0.5006, 0.5518], ["Si", 0.4998, 0.8335, 0.5517], ["Si", 0.4998, 0.3331, 0.5516], ["Si", 0.6666, 0.6669, 0.5519], ["Si", 0.8335, 0.0005, 0.5515], ["Si", 0.6668, 0.1669, 0.5518], ["Si", 0.8337, 0.5004, 0.5515], ["Si", 0.0004, 0.8335, 0.5517], ["Si", 0.0003, 0.3335, 0.5521], ["C", 0.1667, 0.5, 0.5377], ["C", 0.3333, 0.8333, 0.5377], ["C", 0.1667, 1.0, 0.5377], ["C", 0.3333, 0.3333, 0.5377], ["C", 0.5, 0.6667, 0.5377], ["C", 0.5, 0.1667, 0.5377], ["C", 0.6667, 0.5, 0.5377], ["C", 0.8333, 0.8333, 0.5377], ["C", 0.6667, 1.0, 0.5377], ["C", 0.8333, 0.3333, 0.5377], ["C", 0.0, 0.6667, 0.5377], ["C", 0.0, 0.1667, 0.5377], ["Si", 0.1667, 0.5, 0.4957], ["Si", 0.3333, 0.8333, 0.4957], ["Si", 0.1667, 1.0, 0.4957], ["Si", 0.3333, 0.3333, 0.4957], ["Si", 0.5, 0.6667, 0.4957], ["Si", 0.5, 0.1667, 0.4957], ["Si", 0.6667, 0.5, 0.4957], ["Si", 0.8333, 0.8333, 0.4957], ["Si", 0.6667, 1.0, 0.4957], ["Si", 0.8333, 0.3333, 0.4957], ["Si", 0.0, 0.6667, 0.4957], ["Si", 0.0, 0.1667, 0.4957], ["C", 0.1667, 0.6667, 0.4817], ["C", 0.3333, 0.0, 0.4817], ["C", 0.1667, 0.1667, 0.4817], ["C", 0.3333, 0.5, 0.4817], ["C", 0.5, 0.8333, 0.4817], ["C", 0.5, 0.3333, 0.4817], ["C", 0.6667, 0.6667, 0.4817], ["C", 0.8333, 0.0, 0.4817], ["C", 0.6667, 0.1667, 0.4817], ["C", 0.8333, 0.5, 0.4817], ["C", 0.0, 0.8333, 0.4817], ["C", 0.0, 0.3333, 0.4817], ["Si", 0.1667, 0.6667, 0.4399], ["Si", 0.3333, 0.0, 0.4399], ["Si", 0.1667, 0.1667, 0.4399], ["Si", 0.3333, 0.5, 0.4399], ["Si", 0.5, 0.8333, 0.4399], ["Si", 0.5, 0.3333, 0.4399], ["Si", 0.6667, 0.6667, 0.4399], ["Si", 0.8333, 0.0, 0.4399], ["Si", 0.6667, 0.1667, 0.4399], ["Si", 0.8333, 0.5, 0.4399], ["Si", 0.0, 0.8333, 0.4399], ["Si", 0.0, 0.3333, 0.4399], ["C", 1.0, 0.5, 0.4261], ["C", 0.1667, 0.8333, 0.4261], ["C", 0.0, 0.0, 0.4261], ["C", 0.1667, 0.3333, 0.4261], ["C", 0.3333, 0.6667, 0.4261], ["C", 0.3333, 0.1667, 0.4261], ["C", 0.5, 0.5, 0.4261], ["C", 0.6667, 0.8333, 0.4261], ["C", 0.5, 1.0, 0.4261], ["C", 0.6667, 0.3333, 0.4261], ["C", 0.8333, 0.6667, 0.4261], ["C", 0.8333, 0.1667, 0.4261], ["Si", 1.0, 0.5, 0.3841], ["Si", 0.1667, 0.8333, 0.3841], ["Si", 0.0, 0.0, 0.3841], ["Si", 0.1667, 0.3333, 0.3841], ["Si", 0.3333, 0.6667, 0.3841], ["Si", 0.3333, 0.1667, 0.3841], ["Si", 0.5, 0.5, 0.3841], ["Si", 0.6667, 0.8333, 0.3841], ["Si", 0.5, 1.0, 0.3841], ["Si", 0.6667, 0.3333, 0.3841], ["Si", 0.8333, 0.6667, 0.3841], ["Si", 0.8333, 0.1667, 0.3841], ["C", 0.1667, 0.6667, 0.3701], ["C", 0.3333, 0.0, 0.3701], ["C", 0.1667, 0.1667, 0.3701], ["C", 0.3333, 0.5, 0.3701], ["C", 0.5, 0.8333, 0.3701], ["C", 0.5, 0.3333, 0.3701], ["C", 0.6667, 0.6667, 0.3701], ["C", 0.8333, 0.0, 0.3701], ["C", 0.6667, 0.1667, 0.3701], ["C", 0.8333, 0.5, 0.3701], ["C", 0.0, 0.8333, 0.3701], ["C", 0.0, 0.3333, 0.3701], ["H", 0.1667, 0.6667, 0.3464], ["H", 0.3333, 0.0, 0.3464], ["H", 0.1667, 0.1667, 0.3464], ["H", 0.3333, 0.5, 0.3464], ["H", 0.5, 0.8333, 0.3464], ["H", 0.5, 0.3333, 0.3464], ["H", 0.6667, 0.6667, 0.3464], ["H", 0.8333, 0.0, 0.3464], ["H", 0.6667, 0.1667, 0.3464], ["H", 0.8333, 0.5, 0.3464], ["H", 0.0, 0.8333, 0.3464], ["H", 0.0, 0.3333, 0.3464], ["Si", 0.9984, 0.499, 0.0027], ["Si", 0.1631, 0.8276, 0.0003], ["Si", 0.9967, 0.9986, 0.9985], ["Si", 0.1635, 0.3321, 0.9999], ["Si", 0.3342, 0.6605, 0.9975], ["Si", 0.3304, 0.1625, 0.9994], ["Si", 0.5002, 0.4955, 0.0015], ["Si", 0.6663, 0.8353, 0.9987], ["Si", 0.4952, 0.9947, 0.9992], ["Si", 0.6655, 0.3355, 0.0016], ["Si", 0.8353, 0.6645, 0.9993], ["Si", 0.8282, 0.1656, 0.9991], ["C", 0.1685, 0.6647, 0.0138], ["C", 0.3303, 0.9959, 0.0135], ["C", 0.1646, 0.1655, 0.0127], ["C", 0.332, 0.496, 0.0138], ["C", 0.4979, 0.8303, 0.0131], ["C", 0.4971, 0.3293, 0.0147], ["C", 0.6673, 0.6671, 0.0123], ["C", 0.8314, 0.0002, 0.0132], ["C", 0.6625, 0.1643, 0.0133], ["C", 0.832, 0.4992, 0.0154], ["C", 0.9993, 0.8333, 0.0133], ["C", 0.9968, 0.3296, 0.0138], ["Si", 0.1679, 0.6669, 0.0557], ["Si", 0.3328, 0.999, 0.0556], ["Si", 0.1663, 0.1665, 0.0552], ["Si", 0.3328, 0.4993, 0.0557], ["Si", 0.4993, 0.8326, 0.0552], ["Si", 0.499, 0.3322, 0.0561], ["Si", 0.6672, 0.6673, 0.0552], ["Si", 0.8329, 0.0001, 0.0553], ["Si", 0.6658, 0.1657, 0.0556], ["Si", 0.833, 0.5002, 0.0564], ["Si", 0.9999, 0.8335, 0.0554], ["Si", 0.9992, 0.3319, 0.0559], ["C", 0.1667, 0.5, 0.0696], ["C", 0.3333, 0.8333, 0.0696], ["C", 0.1667, 1.0, 0.0696], ["C", 0.3333, 0.3333, 0.0696], ["C", 0.5, 0.6667, 0.0696], ["C", 0.5, 0.1667, 0.0696], ["C", 0.6667, 0.5, 0.0696], ["C", 0.8333, 0.8333, 0.0696], ["C", 0.6667, 1.0, 0.0696], ["C", 0.8333, 0.3333, 0.0696], ["C", 0.0, 0.6667, 0.0696], ["C", 0.0, 0.1667, 0.0696], ["Si", 0.1667, 0.5, 0.1116], ["Si", 0.3333, 0.8333, 0.1116], ["Si", 0.1667, 1.0, 0.1116], ["Si", 0.3333, 0.3333, 0.1116], ["Si", 0.5, 0.6667, 0.1116], ["Si", 0.5, 0.1667, 0.1116], ["Si", 0.6667, 0.5, 0.1116], ["Si", 0.8333, 0.8333, 0.1116], ["Si", 0.6667, 1.0, 0.1116], ["Si", 0.8333, 0.3333, 0.1116], ["Si", 0.0, 0.6667, 0.1116], ["Si", 0.0, 0.1667, 0.1116], ["C", 0.1667, 0.6667, 0.1256], ["C", 0.3333, 0.0, 0.1256], ["C", 0.1667, 0.1667, 0.1256], ["C", 0.3333, 0.5, 0.1256], ["C", 0.5, 0.8333, 0.1256], ["C", 0.5, 0.3333, 0.1256], ["C", 0.6667, 0.6667, 0.1256], ["C", 0.8333, 0.0, 0.1256], ["C", 0.6667, 0.1667, 0.1256], ["C", 0.8333, 0.5, 0.1256], ["C", 0.0, 0.8333, 0.1256], ["C", 0.0, 0.3333, 0.1256], ["Si", 0.1667, 0.6667, 0.1674], ["Si", 0.3333, 0.0, 0.1674], ["Si", 0.1667, 0.1667, 0.1674], ["Si", 0.3333, 0.5, 0.1674], ["Si", 0.5, 0.8333, 0.1674], ["Si", 0.5, 0.3333, 0.1674], ["Si", 0.6667, 0.6667, 0.1674], ["Si", 0.8333, 0.0, 0.1674], ["Si", 0.6667, 0.1667, 0.1674], ["Si", 0.8333, 0.5, 0.1674], ["Si", 0.0, 0.8333, 0.1674], ["Si", 0.0, 0.3333, 0.1674], ["C", 1.0, 0.5, 0.1812], ["C", 0.1667, 0.8333, 0.1812], ["C", 0.0, 0.0, 0.1812], ["C", 0.1667, 0.3333, 0.1812], ["C", 0.3333, 0.6667, 0.1812], ["C", 0.3333, 0.1667, 0.1812], ["C", 0.5, 0.5, 0.1812], ["C", 0.6667, 0.8333, 0.1812], ["C", 0.5, 1.0, 0.1812], ["C", 0.6667, 0.3333, 0.1812], ["C", 0.8333, 0.6667, 0.1812], ["C", 0.8333, 0.1667, 0.1812], ["Si", 1.0, 0.5, 0.2232], ["Si", 0.1667, 0.8333, 0.2232], ["Si", 0.0, 0.0, 0.2232], ["Si", 0.1667, 0.3333, 0.2232], ["Si", 0.3333, 0.6667, 0.2232], ["Si", 0.3333, 0.1667, 0.2232], ["Si", 0.5, 0.5, 0.2232], ["Si", 0.6667, 0.8333, 0.2232], ["Si", 0.5, 1.0, 0.2232], ["Si", 0.6667, 0.3333, 0.2232], ["Si", 0.8333, 0.6667, 0.2232], ["Si", 0.8333, 0.1667, 0.2232], ["C", 0.1667, 0.6667, 0.2372], ["C", 0.3333, 0.0, 0.2372], ["C", 0.1667, 0.1667, 0.2372], ["C", 0.3333, 0.5, 0.2372], ["C", 0.5, 0.8333, 0.2372], ["C", 0.5, 0.3333, 0.2372], ["C", 0.6667, 0.6667, 0.2372], ["C", 0.8333, 0.0, 0.2372], ["C", 0.6667, 0.1667, 0.2372], ["C", 0.8333, 0.5, 0.2372], ["C", 0.0, 0.8333, 0.2372], ["C", 0.0, 0.3333, 0.2372], ["H", 0.1667, 0.6667, 0.2609], ["H", 0.3333, 0.0, 0.2609], ["H", 0.1667, 0.1667, 0.2609], ["H", 0.3333, 0.5, 0.2609], ["H", 0.5, 0.8333, 0.2609], ["H", 0.5, 0.3333, 0.2609], ["H", 0.6667, 0.6667, 0.2609], ["H", 0.8333, 0.0, 0.2609], ["H", 0.6667, 0.1667, 0.2609], ["H", 0.8333, 0.5, 0.2609], ["H", 0.0, 0.8333, 0.2609], ["H", 0.0, 0.3333, 0.2609], ["Ga", 0.8438, 0.5164, 0.6691], ["O", 0.6489, 0.9819, 0.6907], ["Ga", 0.8608, 0.0211, 0.9391], ["O", 0.5062, 0.6765, 0.688], ["Ga", 0.6615, 0.3401, 0.7209], ["N", 0.9447, 0.2798, 0.784], ["O", 0.1814, 0.2528, 0.8651], ["O", 0.5022, 0.8112, 0.9051], ["O", 0.4018, 0.2136, 0.8641], ["O", 0.6965, 0.5437, 0.9089], ["O", 0.0375, 0.7857, 0.8109], ["O", 0.9944, 0.9997, 0.6436], ["Al", 0.6773, 0.9366, 0.8809], ["O", 0.3079, 0.9685, 0.9046], ["O", 0.5319, 0.2003, 0.6913], ["Ga", 0.8139, 0.7264, 0.898], ["Ga", 0.2196, 0.7788, 0.8161], ["Al", 0.3674, 0.3642, 0.8779], ["O", 0.848, 0.8475, 0.6907], ["Ga", 0.571, 0.4091, 0.9338], ["N", 0.1744, 0.8435, 0.6466], ["O", 0.8515, 0.0211, 0.8557], ["O", 0.9727, 0.1956, 0.9131], ["O", 0.3293, 0.4883, 0.7489], ["O", 0.8649, 0.4895, 0.8107], ["Al", 0.4974, 0.8199, 0.9442], ["O", 0.6732, 0.3454, 0.6438], ["Ga", 0.9874, 0.643, 0.9422], ["O", 0.1585, 0.0182, 0.6913], ["O", 0.663, 0.3391, 0.9651], ["O", 0.4182, 0.7653, 0.7431], ["N", 0.3138, 0.9458, 0.7923], ["Ga", 0.9866, 0.1949, 0.8728], ["Al", 0.9063, 0.642, 0.8329], ["O", 0.1628, 0.819, 0.963], ["O", 0.1568, 0.5876, 0.807], ["Ga", 0.1075, 0.239, 0.7836], ["N", 0.0185, 0.872, 0.7495], ["O", 0.9994, 0.4993, 0.9667], ["N", 0.6712, 0.6865, 0.7439], ["Ga", 0.9718, 0.476, 0.7767], ["O", 0.5106, 0.3178, 0.7471], ["O", 0.2548, 0.3791, 0.8088], ["O", 0.3421, 0.1625, 0.6452], ["Ga", 0.5069, 0.9367, 0.7211], ["O", 0.0021, 0.7669, 0.9111], ["O", 0.3532, 0.8807, 0.6954], ["Ga", 0.5008, 0.6579, 0.7591], ["O", 0.8199, 0.332, 0.6918], ["O", 0.095, 0.957, 0.8603], ["N", 0.9969, 0.1568, 0.6934], ["Ga", 0.924, 0.9093, 0.8377], ["O", 0.1637, 0.3516, 0.9624], ["Al", 0.4505, 0.5012, 0.8163], ["O", 0.6667, 0.8579, 0.962], ["O", 0.9874, 0.0009, 0.9626], ["Ga", 0.3546, 0.3361, 0.7327], ["O", 0.1858, 0.3403, 0.6446], ["Ga", 0.6731, 0.6807, 0.7025], ["Ga", 0.1436, 0.9459, 0.7829], ["Ga", 0.7806, 0.1091, 0.7664], ["O", 0.6387, 0.0816, 0.8835], ["O", 0.5562, 0.2356, 0.9175], ["Ga", 0.2253, 0.1291, 0.8434], ["O", 0.5712, 0.8212, 0.8511], ["Ga", 0.9896, 0.3414, 0.9415], ["Ga", 0.8195, 0.2902, 0.8213], ["O", 0.4904, 0.4763, 0.9649], ["Ga", 0.5124, 0.0489, 0.7884], ["O", 0.8229, 0.7221, 0.8553], ["O", 0.486, 0.4871, 0.6437], ["N", 0.4992, 0.0025, 0.646], ["O", 0.8458, 0.6677, 0.6436], ["Ga", 0.8279, 0.8292, 0.7634], ["O", 0.6718, 0.8567, 0.6434], ["Ga", 0.5016, 0.3469, 0.6697], ["Ga", 0.0085, 0.8381, 0.6686], ["Ga", 0.1646, 0.4556, 0.8322], ["O", 0.7851, 0.8889, 0.9065], ["O", 0.3, 0.835, 0.8553], ["O", 0.6759, 0.4959, 0.693], ["Ga", 0.662, 0.1616, 0.6669], ["O", 0.8231, 0.1586, 0.6449], ["Ga", 0.3147, 0.9893, 0.9452], ["Al", 0.5105, 0.8314, 0.6643], ["O", 0.4465, 0.5076, 0.8542], ["Al", 0.6294, 0.8299, 0.8144], ["O", 0.7988, 0.8433, 0.8048], ["O", 0.3298, 0.1505, 0.9633], ["Al", 0.3361, 0.9964, 0.6673], ["N", 0.1787, 0.5148, 0.6931], ["O", 0.6397, 0.9708, 0.7933], ["O", 0.2289, 0.5521, 0.87], ["Ga", 0.6463, 0.1732, 0.9452], ["O", 0.8773, 0.0199, 0.7518], ["N", 0.4887, 0.9874, 0.9593], ["Ga", 0.0342, 0.0414, 0.7237], ["O", 0.996, 0.508, 0.6442], ["O", 0.1801, 0.1891, 0.7506], ["Al", 0.3412, 0.479, 0.9465], ["Ga", 0.8355, 0.0017, 0.6703], ["O", 0.5845, 0.4835, 0.8011], ["O", 0.8453, 0.6541, 0.9637], ["Ga", 0.4838, 0.113, 0.8849], ["Ga", 0.1754, 0.1908, 0.6723], ["O", 0.0219, 0.6476, 0.8614], ["Ga", 0.1671, 0.6676, 0.6674], ["N", 0.0019, 0.6747, 0.6911], ["N", 0.6354, 0.2236, 0.8061], ["N", 0.8215, 0.1727, 0.9592], ["Ga", 0.0021, 0.3364, 0.6914], ["O", 0.0988, 0.6144, 0.75], ["O", 0.7942, 0.4326, 0.7532], ["N", 0.3393, 0.6713, 0.6465], ["O", 0.9911, 0.4842, 0.9159], ["N", 0.346, 0.349, 0.6914], ["Ga", 0.6409, 0.3747, 0.7827], ["Ga", 0.146, 0.8365, 0.8807], ["Ga", 0.3915, 0.7343, 0.8709], ["Ga", 0.0218, 0.7159, 0.7302], ["O", 0.4844, 0.6695, 0.8003], ["O", 0.1085, 0.0801, 0.8082], ["N", 0.9694, 0.3383, 0.8504], ["Ga", 0.249, 0.5958, 0.7303], ["Al", 0.3462, 0.5146, 0.6696], ["O", 0.3843, 0.4053, 0.9154], ["Ga", 0.0283, 0.496, 0.8772], ["O", 0.6113, 0.0925, 0.7469], ["N", 0.3555, 0.6507, 0.9597]]}, "definitions": "The barrier for holes is the channel's valence edge less the insulator's, and that for electrons is the insulator's conduction edge less the channel's. By our own rule, the glass's valence edge passes over one filled level for every 20 anions, which in oxides usually puts it 0.2 to 0.7 eV under the highest, and with nitrogen can put it further. Its conduction edge passes over up to as many empty levels that are spread over fewer than ten atoms.", "run_times": ["r²SCAN and HSE06 on the channel's crystal (8 atoms): 8 s on 16 vCPUs (Intel Xeon).", "melt, quench and vibrations of the glass with PET-MAD, 6 runs (130 atoms): 993 to 3,132 s each on 4 vCPUs (AMD EPYC, Intel Xeon).", "r²SCAN relaxation of the glass in the DFT code, 6 runs (130 atoms): 230 to 452 s each on 16 vCPUs (Intel Xeon).", "levels of the glass in the DFT code, once with HSE06 and twice with dielectric-dependent PBE0, 6 runs (130 atoms): 553 to 973 s each on 16 vCPUs (AMD EPYC, Intel Xeon).", "melt and quench of the insulator on the channel with PET-MAD, 10 runs (297 atoms): 1,329 to 4,866 s each on 16 vCPUs (AMD EPYC).", "r²SCAN relaxation of the stack in the DFT code, 10 runs (393 atoms): 196 to 638 s each on 16 vCPUs (Intel Xeon)."]}